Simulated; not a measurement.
{"formula": "ZrTiMn2", "space_group": "P4/mmm", "property": "magnetic ground state among collinear orders", "method": {"name": "r²SCAN", "program": "dft", "known_error": "On metals of V to Ni other than oxides and halides in our tests, it told rightly whether a magnet has a net moment or is an antiferromagnet in 82 of 96, made strong magnets' net moments 14% too large on average, and gave moments to 13 of 22 that have no magnetic order. Its competing phases and elements may have used any of our builds. Put on one zero, their energies agreed within 0.13 meV per atom in nine of ten, but about one magnetic run in fifty ended in another state."}, "notes": ["The moments are spins alone, and a site's is that within a sphere whose radius is about 0.4 of its atom's shortest bond.", "Moments that are too large can reverse the polarisation's sign, as they do in iron.", "In our tests r²SCAN made most magnetic metals' net moments too large, a few by over half. A weak moment can be several times too large, and even a large one may not be real.", "r²SCAN's large moments on Mn made several metals' volumes over 5% too large in our tests."], "caution": "Some of these results are doubtful; see the notes after them.", "values": {"magnetic_order": "ferrimagnetic", "kind_of_order_is_decided_in_this_method": true, "net_moment_μB_per_formula_unit": 3.93, "magnetisation_T": 0.68, "site_moments_μB": {"Zr": -0.64, "Ti": -1.14, "Mn": 3.26}, "spin_polarisation_at_fermi_level_percent": -40, "list_of_orders": [{"order": "parallel spins on Mn with Zr and Ti opposed", "energy_meV_per_magnetic_atom": 0}, {"order": "spins opposed in none of the Mn–Mn pairs at 2.89 Å, none at 3.19 Å and all at 3.76 Å", "energy_meV_per_magnetic_atom": 62}, {"order": "spins opposed in none of the Mn–Mn pairs at 2.89 Å, half at 3.19 Å and none at 3.76 Å", "energy_meV_per_magnetic_atom": 149}, {"order": "spins opposed in all of the Mn–Mn pairs at 2.89 Å, none at 3.19 Å and none at 3.76 Å", "energy_meV_per_magnetic_atom": 186}]}, "structure": {"cell": {"a": 3.197, "c": 6.599}, "sites": [["Zr", "1a", 0, 0, 0], ["Ti", "1b", 0, 0, 0.5], ["Mn", "2h", 0.5, 0.5, 0.2827]], "relaxed_in": "r²SCAN", "starting_structure": "a calculated one from the Alexandria database"}, "ground_state": {"method": "r²SCAN", "program": "dft", "energy_above_hull_meV_per_atom": 66}, "notes_on_the_results": {"notes": ["By their coarse meshes of k-points, the list's energies can be several meV off.", "The polarisation is averaged over about 0.1 eV, and is negative since it favours the minority spin.", "This is the lowest state found from 13 collinear starts. The list's distances and energies, per Mn, are from rougher runs with fewer k-points, on the structure relaxed from parallel spins. With the two compared states relaxed and with the full k-points, the best other state whose large spins aren't parallel lies 31 meV per Mn higher. The list leaves out further states, from +215 up.", "The best other state, which lay at +62 meV per Mn in the rougher runs, has relaxed into a structure that differs from the ground state's by a strain of up to 6.2%. A start with parallel spins that is relaxed from there reaches no clearly lower form."]}}